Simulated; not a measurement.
{"material": "amorphous Ca₀.₆Si₀.₄O₁.₄ on 4H-SiC", "family": "amorphous insulators on GaN and silicon carbide", "design": {"channel": "4H-SiC", "host": "Ca", "guest": "Si", "share": 0.4, "nitrogen": 0}, "what": "one periodic stack of amorphous Ca₀.₆Si₀.₄O₁.₄ and 4H-SiC(0001), with two interfaces", "formula": "Ca27C120H24O75Si138", "method": "Quenched from the melt with the learned potential PET-MAD, and partly relaxed in r²SCAN with the channel's inner planes held. The barriers use this stack's line-up, HSE06 edges for the channel, and dielectric-dependent PBE0 edges for the vibrating glass. The channel is two mirrored halves, whose backs are capped with hydrogen and face each other across a gap.", "check_against_measurements": {"summary": "Barriers for holes were compared with 18 photoemission values from three groups, mostly of simple oxides on GaN. A change of insulator within one group's values was 0.63 eV off, against 1.03 eV for predicting no change, but among the metal oxides alone it was hardly better than predicting no change. Barriers for electrons failed the same check (1.6 eV off, no better than no change), and oxynitrides, the interface's own dipole and the other properties are unchecked.", "properties": {"barrier for holes": {"bar": "missed, with an error in a change of 0.63 eV, where 0.5 was allowed and predicting no change gives 1.03", "least_change_taken_as_resolved": "0.65 eV"}}, "failed": {"barrier for electrons": "an error in a change of 1.63 eV, against a bar of 0.50 and 1.60 for predicting no change"}}, "known_limit": "Against 12 measured cases on GaN and SiC, ten of this method's conduction edges were within about 0.8 eV, as often high as low. MgO's was about 3 eV too low, and that of an oxide of Al and Ti 1.5 eV too high. So a change in the barrier for electrons between insulators was no better than predicting none.", "caveats": ["By our own rule, a cell is partly crystallised if its cations' strongest Bragg peak is over half a perfect crystal's. Glassy ones have 0.15 to 0.4 of it, and some lie between.", "The hybrid's gaps of these glasses can miss those of real films by about 2 eV either way. Silica's is 9.9 eV against a measured 8.9 (Afanas'ev and Stesmans, 2000), and MgO's barriers on GaN are 2.3 eV for holes and 0.1 for electrons, against a measured 1.2 and 2.8 (Supardan and colleagues, 2019)."], "quench_ps": 13.8, "partly_crystallised": false, "strongest_bragg_peak_of_the_cations": 0.188, "barriers_ev": {"electrons": 1.354, "holes": 2.284}, "r2scan_gap_at_one_k_point_ev": 2.43, "largest_force_left_ev_angstrom": 0.087, "structure_from_learned_potential": {"lattice_angstrom": [[9.228, 5.328, 0.0], [-9.228, 5.328, 0.0], [0.0, 0.0, 48.416]], "sites_fractional": [["Si", 0.9968, 0.5032, 0.566], ["Si", 0.1656, 0.8389, 0.5688], ["Si", 0.9983, 0.0019, 0.5633], ["Si", 0.1604, 0.3318, 0.5683], ["Si", 0.3319, 0.6659, 0.5678], ["Si", 0.3333, 0.1696, 0.5675], ["Si", 0.5002, 0.5035, 0.5682], ["Si", 0.6664, 0.8364, 0.5659], ["Si", 0.4948, 0.9981, 0.5684], ["Si", 0.6657, 0.3377, 0.5645], ["Si", 0.8326, 0.6707, 0.5635], ["Si", 0.8298, 0.1681, 0.5637], ["C", 0.165, 0.6695, 0.5547], ["C", 0.3317, 0.0018, 0.5539], ["C", 0.1659, 0.1692, 0.5535], ["C", 0.3304, 0.498, 0.5544], ["C", 0.4992, 0.8341, 0.5541], ["C", 0.499, 0.3368, 0.5536], ["C", 0.6648, 0.6699, 0.5532], ["C", 0.8307, 0.0015, 0.5516], ["C", 0.6622, 0.1675, 0.5535], ["C", 0.8327, 0.503, 0.5517], ["C", 0.0001, 0.8359, 0.5526], ["C", 0.9976, 0.3365, 0.5535], ["Si", 0.1666, 0.6675, 0.5149], ["Si", 0.3329, 0.0, 0.5149], ["Si", 0.1673, 0.1678, 0.5143], ["Si", 0.3327, 0.4993, 0.515], ["Si", 0.4995, 0.8333, 0.5147], ["Si", 0.4993, 0.3338, 0.5144], ["Si", 0.6655, 0.6671, 0.514], ["Si", 0.8324, 0.9998, 0.5131], ["Si", 0.665, 0.1663, 0.5141], ["Si", 0.8335, 0.5003, 0.5133], ["Si", 0.0009, 0.8339, 0.5137], ["Si", 0.0004, 0.3346, 0.5141], ["C", 0.1667, 0.5, 0.5011], ["C", 0.3333, 0.8333, 0.5011], ["C", 0.1667, 1.0, 0.5011], ["C", 0.3333, 0.3333, 0.5011], ["C", 0.5, 0.6667, 0.5011], ["C", 0.5, 0.1667, 0.5011], ["C", 0.6667, 0.5, 0.5011], ["C", 0.8333, 0.8333, 0.5011], ["C", 0.6667, 1.0, 0.5011], ["C", 0.8333, 0.3333, 0.5011], ["C", 0.0, 0.6667, 0.5011], ["C", 0.0, 0.1667, 0.5011], ["Si", 0.1667, 0.5, 0.462], ["Si", 0.3333, 0.8333, 0.462], ["Si", 0.1667, 1.0, 0.462], ["Si", 0.3333, 0.3333, 0.462], ["Si", 0.5, 0.6667, 0.462], ["Si", 0.5, 0.1667, 0.462], ["Si", 0.6667, 0.5, 0.462], ["Si", 0.8333, 0.8333, 0.462], ["Si", 0.6667, 1.0, 0.462], ["Si", 0.8333, 0.3333, 0.462], ["Si", 0.0, 0.6667, 0.462], ["Si", 0.0, 0.1667, 0.462], ["C", 0.1667, 0.6667, 0.449], ["C", 0.3333, 0.0, 0.449], ["C", 0.1667, 0.1667, 0.449], ["C", 0.3333, 0.5, 0.449], ["C", 0.5, 0.8333, 0.449], ["C", 0.5, 0.3333, 0.449], ["C", 0.6667, 0.6667, 0.449], ["C", 0.8333, 0.0, 0.449], ["C", 0.6667, 0.1667, 0.449], ["C", 0.8333, 0.5, 0.449], ["C", 0.0, 0.8333, 0.449], ["C", 0.0, 0.3333, 0.449], ["Si", 0.1667, 0.6667, 0.41], ["Si", 0.3333, 0.0, 0.41], ["Si", 0.1667, 0.1667, 0.41], ["Si", 0.3333, 0.5, 0.41], ["Si", 0.5, 0.8333, 0.41], ["Si", 0.5, 0.3333, 0.41], ["Si", 0.6667, 0.6667, 0.41], ["Si", 0.8333, 0.0, 0.41], ["Si", 0.6667, 0.1667, 0.41], ["Si", 0.8333, 0.5, 0.41], ["Si", 0.0, 0.8333, 0.41], ["Si", 0.0, 0.3333, 0.41], ["C", 1.0, 0.5, 0.3971], ["C", 0.1667, 0.8333, 0.3971], ["C", 0.0, 0.0, 0.3971], ["C", 0.1667, 0.3333, 0.3971], ["C", 0.3333, 0.6667, 0.3971], ["C", 0.3333, 0.1667, 0.3971], ["C", 0.5, 0.5, 0.3971], ["C", 0.6667, 0.8333, 0.3971], ["C", 0.5, 1.0, 0.3971], ["C", 0.6667, 0.3333, 0.3971], ["C", 0.8333, 0.6667, 0.3971], ["C", 0.8333, 0.1667, 0.3971], ["Si", 1.0, 0.5, 0.358], ["Si", 0.1667, 0.8333, 0.358], ["Si", 0.0, 0.0, 0.358], ["Si", 0.1667, 0.3333, 0.358], ["Si", 0.3333, 0.6667, 0.358], ["Si", 0.3333, 0.1667, 0.358], ["Si", 0.5, 0.5, 0.358], ["Si", 0.6667, 0.8333, 0.358], ["Si", 0.5, 1.0, 0.358], ["Si", 0.6667, 0.3333, 0.358], ["Si", 0.8333, 0.6667, 0.358], ["Si", 0.8333, 0.1667, 0.358], ["C", 0.1667, 0.6667, 0.345], ["C", 0.3333, 0.0, 0.345], ["C", 0.1667, 0.1667, 0.345], ["C", 0.3333, 0.5, 0.345], ["C", 0.5, 0.8333, 0.345], ["C", 0.5, 0.3333, 0.345], ["C", 0.6667, 0.6667, 0.345], ["C", 0.8333, 0.0, 0.345], ["C", 0.6667, 0.1667, 0.345], ["C", 0.8333, 0.5, 0.345], ["C", 0.0, 0.8333, 0.345], ["C", 0.0, 0.3333, 0.345], ["H", 0.1667, 0.6667, 0.3229], ["H", 0.3333, 0.0, 0.3229], ["H", 0.1667, 0.1667, 0.3229], ["H", 0.3333, 0.5, 0.3229], ["H", 0.5, 0.8333, 0.3229], ["H", 0.5, 0.3333, 0.3229], ["H", 0.6667, 0.6667, 0.3229], ["H", 0.8333, 0.0, 0.3229], ["H", 0.6667, 0.1667, 0.3229], ["H", 0.8333, 0.5, 0.3229], ["H", 0.0, 0.8333, 0.3229], ["H", 0.0, 0.3333, 0.3229], ["Si", 0.0031, 0.5014, 0.001], ["Si", 0.1667, 0.8337, 0.0013], ["Si", 0.0091, 0.0027, 0.0009], ["Si", 0.1672, 0.3315, 0.0005], ["Si", 0.3356, 0.6707, 0.0004], ["Si", 0.3365, 0.1702, 0.0003], ["Si", 0.5018, 0.4998, 0.9979], ["Si", 0.6697, 0.8327, 0.0007], ["Si", 0.4986, 0.0015, 0.0014], ["Si", 0.6821, 0.3416, 0.9975], ["Si", 0.8352, 0.6708, 0.0], ["Si", 0.8313, 0.1591, 0.9993], ["C", 0.1694, 0.6679, 0.0135], ["C", 0.333, 0.0022, 0.0137], ["C", 0.1717, 0.1696, 0.0144], ["C", 0.3344, 0.5019, 0.0117], ["C", 0.503, 0.8355, 0.0133], ["C", 0.5083, 0.3354, 0.0109], ["C", 0.6649, 0.6655, 0.013], ["C", 0.8377, 0.9983, 0.0129], ["C", 0.6691, 0.1688, 0.0117], ["C", 0.8379, 0.5037, 0.0132], ["C", 0.0034, 0.8354, 0.0136], ["C", 0.9982, 0.3296, 0.0122], ["Si", 0.167, 0.6667, 0.0524], ["Si", 0.3329, 0.0007, 0.0524], ["Si", 0.1676, 0.1671, 0.0526], ["Si", 0.3338, 0.5006, 0.0515], ["Si", 0.5004, 0.8334, 0.0523], ["Si", 0.5023, 0.3341, 0.0512], ["Si", 0.6658, 0.6661, 0.0518], ["Si", 0.8342, 0.9997, 0.0521], ["Si", 0.6673, 0.1678, 0.0516], ["Si", 0.8334, 0.5003, 0.052], ["Si", 0.0006, 0.8337, 0.0523], ["Si", 0.9993, 0.3321, 0.0518], ["C", 0.1667, 0.5, 0.0649], ["C", 0.3333, 0.8333, 0.0649], ["C", 0.1667, 1.0, 0.0649], ["C", 0.3333, 0.3333, 0.0649], ["C", 0.5, 0.6667, 0.0649], ["C", 0.5, 0.1667, 0.0649], ["C", 0.6667, 0.5, 0.0649], ["C", 0.8333, 0.8333, 0.0649], ["C", 0.6667, 1.0, 0.0649], ["C", 0.8333, 0.3333, 0.0649], ["C", 0.0, 0.6667, 0.0649], ["C", 0.0, 0.1667, 0.0649], ["Si", 0.1667, 0.5, 0.104], ["Si", 0.3333, 0.8333, 0.104], ["Si", 0.1667, 1.0, 0.104], ["Si", 0.3333, 0.3333, 0.104], ["Si", 0.5, 0.6667, 0.104], ["Si", 0.5, 0.1667, 0.104], ["Si", 0.6667, 0.5, 0.104], ["Si", 0.8333, 0.8333, 0.104], ["Si", 0.6667, 1.0, 0.104], ["Si", 0.8333, 0.3333, 0.104], ["Si", 0.0, 0.6667, 0.104], ["Si", 0.0, 0.1667, 0.104], ["C", 0.1667, 0.6667, 0.117], ["C", 0.3333, 0.0, 0.117], ["C", 0.1667, 0.1667, 0.117], ["C", 0.3333, 0.5, 0.117], ["C", 0.5, 0.8333, 0.117], ["C", 0.5, 0.3333, 0.117], ["C", 0.6667, 0.6667, 0.117], ["C", 0.8333, 0.0, 0.117], ["C", 0.6667, 0.1667, 0.117], ["C", 0.8333, 0.5, 0.117], ["C", 0.0, 0.8333, 0.117], ["C", 0.0, 0.3333, 0.117], ["Si", 0.1667, 0.6667, 0.156], ["Si", 0.3333, 0.0, 0.156], ["Si", 0.1667, 0.1667, 0.156], ["Si", 0.3333, 0.5, 0.156], ["Si", 0.5, 0.8333, 0.156], ["Si", 0.5, 0.3333, 0.156], ["Si", 0.6667, 0.6667, 0.156], ["Si", 0.8333, 0.0, 0.156], ["Si", 0.6667, 0.1667, 0.156], ["Si", 0.8333, 0.5, 0.156], ["Si", 0.0, 0.8333, 0.156], ["Si", 0.0, 0.3333, 0.156], ["C", 1.0, 0.5, 0.1689], ["C", 0.1667, 0.8333, 0.1689], ["C", 0.0, 0.0, 0.1689], ["C", 0.1667, 0.3333, 0.1689], ["C", 0.3333, 0.6667, 0.1689], ["C", 0.3333, 0.1667, 0.1689], ["C", 0.5, 0.5, 0.1689], ["C", 0.6667, 0.8333, 0.1689], ["C", 0.5, 1.0, 0.1689], ["C", 0.6667, 0.3333, 0.1689], ["C", 0.8333, 0.6667, 0.1689], ["C", 0.8333, 0.1667, 0.1689], ["Si", 1.0, 0.5, 0.208], ["Si", 0.1667, 0.8333, 0.208], ["Si", 0.0, 0.0, 0.208], ["Si", 0.1667, 0.3333, 0.208], ["Si", 0.3333, 0.6667, 0.208], ["Si", 0.3333, 0.1667, 0.208], ["Si", 0.5, 0.5, 0.208], ["Si", 0.6667, 0.8333, 0.208], ["Si", 0.5, 1.0, 0.208], ["Si", 0.6667, 0.3333, 0.208], ["Si", 0.8333, 0.6667, 0.208], ["Si", 0.8333, 0.1667, 0.208], ["C", 0.1667, 0.6667, 0.221], ["C", 0.3333, 0.0, 0.221], ["C", 0.1667, 0.1667, 0.221], ["C", 0.3333, 0.5, 0.221], ["C", 0.5, 0.8333, 0.221], ["C", 0.5, 0.3333, 0.221], ["C", 0.6667, 0.6667, 0.221], ["C", 0.8333, 0.0, 0.221], ["C", 0.6667, 0.1667, 0.221], ["C", 0.8333, 0.5, 0.221], ["C", 0.0, 0.8333, 0.221], ["C", 0.0, 0.3333, 0.221], ["H", 0.1667, 0.6667, 0.2431], ["H", 0.3333, 0.0, 0.2431], ["H", 0.1667, 0.1667, 0.2431], ["H", 0.3333, 0.5, 0.2431], ["H", 0.5, 0.8333, 0.2431], ["H", 0.5, 0.3333, 0.2431], ["H", 0.6667, 0.6667, 0.2431], ["H", 0.8333, 0.0, 0.2431], ["H", 0.6667, 0.1667, 0.2431], ["H", 0.8333, 0.5, 0.2431], ["H", 0.0, 0.8333, 0.2431], ["H", 0.0, 0.3333, 0.2431], ["O", 0.6507, 0.5948, 0.9143], ["Ca", 0.2951, 0.6986, 0.7429], ["O", 0.1964, 0.491, 0.7089], ["Ca", 0.2028, 0.4795, 0.8089], ["O", 0.7765, 0.3928, 0.729], ["O", 0.8805, 0.0538, 0.6423], ["O", 0.0735, 0.075, 0.7775], ["O", 0.4599, 0.8094, 0.6654], ["O", 0.1739, 0.5455, 0.6523], ["O", 0.6061, 0.9513, 0.9255], ["O", 0.1371, 0.3215, 0.6017], ["O", 0.3383, 0.8563, 0.9213], ["O", 0.8004, 0.7146, 0.8679], ["O", 0.5032, 0.9429, 0.8751], ["Ca", 0.6862, 0.0134, 0.6697], ["O", 0.9582, 0.8155, 0.8214], ["O", 0.8537, 0.2706, 0.8119], ["Ca", 0.1561, 0.0403, 0.6286], ["O", 0.5149, 0.5193, 0.6015], ["Ca", 0.9855, 0.2271, 0.7131], ["O", 0.9022, 0.3316, 0.9227], ["O", 0.1415, 0.8016, 0.74], ["O", 0.7492, 0.8793, 0.8298], ["O", 0.1762, 0.1857, 0.9204], ["O", 0.4275, 0.3522, 0.8261], ["Si", 0.7713, 0.5383, 0.7384], ["Ca", 0.2531, 0.0489, 0.7471], ["O", 0.2774, 0.9884, 0.7937], ["O", 0.5156, 0.197, 0.7722], ["Si", 0.51, 0.7064, 0.68], ["O", 0.8285, 0.1484, 0.5978], ["O", 0.67, 0.8414, 0.9661], ["Ca", 0.6761, 0.6656, 0.6346], ["Si", 0.7435, 0.986, 0.945], ["O", 0.484, 0.6912, 0.7135], ["O", 0.1572, 0.8482, 0.6019], ["Si", 0.2806, 0.0637, 0.6835], ["O", 0.6854, 0.4255, 0.8774], ["O", 0.4596, 0.9339, 0.764], ["Ca", 0.9125, 0.4081, 0.7727], ["O", 0.8076, 0.1261, 0.9657], ["O", 0.6855, 0.3617, 0.599], ["O", 0.3332, 0.6641, 0.6008], ["O", 0.0392, 0.0216, 0.9671], ["Si", 0.1151, 0.5193, 0.6835], ["O", 0.8423, 0.2295, 0.8668], ["Si", 0.9488, 0.2957, 0.8398], ["Ca", 0.895, 0.7771, 0.9283], ["Ca", 0.5368, 0.3358, 0.9313], ["O", 0.8789, 0.6831, 0.7172], ["O", 0.8305, 0.6564, 0.5977], ["Ca", 0.5265, 0.8467, 0.8368], ["O", 0.117, 0.9235, 0.6958], ["O", 0.0838, 0.6533, 0.6926], ["O", 0.315, 0.0022, 0.6555], ["O", 0.164, 0.3081, 0.967], ["O", 0.9778, 0.9995, 0.5976], ["O", 0.7209, 0.3595, 0.9628], ["Ca", 0.9771, 0.1906, 0.9018], ["Si", 0.8021, 0.7611, 0.8341], ["Si", 0.1387, 0.2349, 0.7625], ["O", 0.1829, 0.8331, 0.9671], ["Si", 0.4975, 0.5192, 0.8352], ["Ca", 0.7737, 0.4038, 0.681], ["O", 0.1886, 0.2201, 0.7316], ["Si", 0.8241, 0.5127, 0.6115], ["Si", 0.4491, 0.0372, 0.7883], ["O", 0.8379, 0.6855, 0.9679], ["O", 0.9642, 0.4972, 0.601], ["O", 0.3368, 0.1784, 0.6009], ["O", 0.3973, 0.1062, 0.7086], ["O", 0.253, 0.1936, 0.6738], ["Ca", 0.0638, 0.7576, 0.7875], ["Ca", 0.2101, 0.1426, 0.817], ["O", 0.0019, 0.2627, 0.761], ["Si", 0.0577, 0.766, 0.7109], ["Ca", 0.5044, 0.6573, 0.9357], ["Ca", 0.9187, 0.4723, 0.8832], ["O", 0.3396, 0.7, 0.9656], ["O", 0.1392, 0.5942, 0.7794], ["Ca", 0.596, 0.1202, 0.7321], ["O", 0.4602, 0.5488, 0.6656], ["O", 0.6977, 0.2153, 0.6555], ["Ca", 0.3022, 0.8003, 0.6322], ["O", 0.4222, 0.6095, 0.8247], ["O", 0.8299, 0.5746, 0.7698], ["Si", 0.667, 0.5656, 0.8821], ["O", 0.6891, 0.7894, 0.6757], ["O", 0.7543, 0.0429, 0.7158], ["O", 0.9048, 0.5706, 0.9236], ["O", 0.9603, 0.3677, 0.6812], ["Ca", 0.9536, 0.3161, 0.6341], ["O", 0.6656, 0.6012, 0.8218], ["O", 0.0066, 0.4997, 0.9676], ["Si", 0.3289, 0.8437, 0.9543], ["Ca", 0.3676, 0.4091, 0.7053], ["Si", 0.4948, 0.9831, 0.9065], ["Ca", 0.5155, 0.173, 0.6282], ["Ca", 0.6079, 0.1869, 0.8586], ["O", 0.8573, 0.9803, 0.9247], ["Ca", 0.3197, 0.4845, 0.6269], ["O", 0.5142, 0.5405, 0.8687], ["O", 0.0455, 0.2159, 0.833], ["O", 0.6992, 0.8589, 0.6011], ["Si", 0.8848, 0.4404, 0.9432], ["Si", 0.1732, 0.1719, 0.9526], ["O", 0.4922, 0.995, 0.6016], ["Ca", 0.7249, 0.8102, 0.7206], ["O", 0.3221, 0.1764, 0.9659], ["O", 0.0579, 0.4656, 0.8468], ["O", 0.5224, 0.1445, 0.9081], ["O", 0.4701, 0.9849, 0.9679], ["Ca", 0.8745, 0.0706, 0.7995], ["O", 0.4947, 0.4944, 0.9646], ["O", 0.8009, 0.5338, 0.6431], ["O", 0.2789, 0.3496, 0.7802], ["Ca", 0.5384, 0.4164, 0.7816], ["O", 0.6113, 0.5194, 0.7357], ["O", 0.5279, 0.0413, 0.8172], ["Si", 0.8429, 0.0137, 0.6108]]}, "structure_after_r2scan": {"lattice_angstrom": [[9.228, 5.328, 0.0], [-9.228, 5.328, 0.0], [0.0, 0.0, 48.416]], "sites_fractional": [["Si", 0.9965, 0.5009, 0.5657], ["Si", 0.1654, 0.8369, 0.5684], ["Si", 0.9983, 1.0, 0.5632], ["Si", 0.1602, 0.33, 0.568], ["Si", 0.3317, 0.6641, 0.5675], ["Si", 0.3333, 0.1679, 0.5673], ["Si", 0.5, 0.5017, 0.5679], ["Si", 0.6663, 0.8342, 0.5656], ["Si", 0.4945, 0.996, 0.568], ["Si", 0.6653, 0.3352, 0.5642], ["Si", 0.8321, 0.6682, 0.5635], ["Si", 0.8297, 0.1657, 0.5636], ["C", 0.1648, 0.6677, 0.5546], ["C", 0.3317, 0.0003, 0.5537], ["C", 0.1658, 0.1673, 0.5534], ["C", 0.3303, 0.4966, 0.5543], ["C", 0.499, 0.8322, 0.5539], ["C", 0.499, 0.3351, 0.5535], ["C", 0.6651, 0.668, 0.5531], ["C", 0.8309, 0.9998, 0.5515], ["C", 0.6626, 0.1658, 0.5535], ["C", 0.8324, 0.5011, 0.5517], ["C", 0.9993, 0.8338, 0.5526], ["C", 0.9971, 0.3345, 0.5534], ["Si", 0.1665, 0.6671, 0.5149], ["Si", 0.3329, 0.9997, 0.5148], ["Si", 0.1673, 0.1673, 0.5143], ["Si", 0.3327, 0.4988, 0.515], ["Si", 0.4996, 0.8329, 0.5146], ["Si", 0.4992, 0.3334, 0.5144], ["Si", 0.6656, 0.6668, 0.514], ["Si", 0.8324, 0.9995, 0.5131], ["Si", 0.665, 0.166, 0.5141], ["Si", 0.8334, 0.5001, 0.5133], ["Si", 0.0007, 0.8335, 0.5138], ["Si", 0.0002, 0.3342, 0.5141], ["C", 0.1667, 0.5, 0.5011], ["C", 0.3333, 0.8333, 0.5011], ["C", 0.1667, 1.0, 0.5011], ["C", 0.3333, 0.3333, 0.5011], ["C", 0.5, 0.6667, 0.5011], ["C", 0.5, 0.1667, 0.5011], ["C", 0.6667, 0.5, 0.5011], ["C", 0.8333, 0.8333, 0.5011], ["C", 0.6667, 1.0, 0.5011], ["C", 0.8333, 0.3333, 0.5011], ["C", 0.0, 0.6667, 0.5011], ["C", 0.0, 0.1667, 0.5011], ["Si", 0.1667, 0.5, 0.462], ["Si", 0.3333, 0.8333, 0.462], ["Si", 0.1667, 1.0, 0.462], ["Si", 0.3333, 0.3333, 0.462], ["Si", 0.5, 0.6667, 0.462], ["Si", 0.5, 0.1667, 0.462], ["Si", 0.6667, 0.5, 0.462], ["Si", 0.8333, 0.8333, 0.462], ["Si", 0.6667, 1.0, 0.462], ["Si", 0.8333, 0.3333, 0.462], ["Si", 0.0, 0.6667, 0.462], ["Si", 0.0, 0.1667, 0.462], ["C", 0.1667, 0.6667, 0.449], ["C", 0.3333, 0.0, 0.449], ["C", 0.1667, 0.1667, 0.449], ["C", 0.3333, 0.5, 0.449], ["C", 0.5, 0.8333, 0.449], ["C", 0.5, 0.3333, 0.449], ["C", 0.6667, 0.6667, 0.449], ["C", 0.8333, 0.0, 0.449], ["C", 0.6667, 0.1667, 0.449], ["C", 0.8333, 0.5, 0.449], ["C", 0.0, 0.8333, 0.449], ["C", 0.0, 0.3333, 0.449], ["Si", 0.1667, 0.6667, 0.41], ["Si", 0.3333, 0.0, 0.41], ["Si", 0.1667, 0.1667, 0.41], ["Si", 0.3333, 0.5, 0.41], ["Si", 0.5, 0.8333, 0.41], ["Si", 0.5, 0.3333, 0.41], ["Si", 0.6667, 0.6667, 0.41], ["Si", 0.8333, 0.0, 0.41], ["Si", 0.6667, 0.1667, 0.41], ["Si", 0.8333, 0.5, 0.41], ["Si", 0.0, 0.8333, 0.41], ["Si", 0.0, 0.3333, 0.41], ["C", 1.0, 0.5, 0.3971], ["C", 0.1667, 0.8333, 0.3971], ["C", 0.0, 0.0, 0.3971], ["C", 0.1667, 0.3333, 0.3971], ["C", 0.3333, 0.6667, 0.3971], ["C", 0.3333, 0.1667, 0.3971], ["C", 0.5, 0.5, 0.3971], ["C", 0.6667, 0.8333, 0.3971], ["C", 0.5, 1.0, 0.3971], ["C", 0.6667, 0.3333, 0.3971], ["C", 0.8333, 0.6667, 0.3971], ["C", 0.8333, 0.1667, 0.3971], ["Si", 1.0, 0.5, 0.358], ["Si", 0.1667, 0.8333, 0.358], ["Si", 0.0, 0.0, 0.358], ["Si", 0.1667, 0.3333, 0.358], ["Si", 0.3333, 0.6667, 0.358], ["Si", 0.3333, 0.1667, 0.358], ["Si", 0.5, 0.5, 0.358], ["Si", 0.6667, 0.8333, 0.358], ["Si", 0.5, 1.0, 0.358], ["Si", 0.6667, 0.3333, 0.358], ["Si", 0.8333, 0.6667, 0.358], ["Si", 0.8333, 0.1667, 0.358], ["C", 0.1667, 0.6667, 0.345], ["C", 0.3333, 0.0, 0.345], ["C", 0.1667, 0.1667, 0.345], ["C", 0.3333, 0.5, 0.345], ["C", 0.5, 0.8333, 0.345], ["C", 0.5, 0.3333, 0.345], ["C", 0.6667, 0.6667, 0.345], ["C", 0.8333, 0.0, 0.345], ["C", 0.6667, 0.1667, 0.345], ["C", 0.8333, 0.5, 0.345], ["C", 0.0, 0.8333, 0.345], ["C", 0.0, 0.3333, 0.345], ["H", 0.1667, 0.6667, 0.3229], ["H", 0.3333, 0.0, 0.3229], ["H", 0.1667, 0.1667, 0.3229], ["H", 0.3333, 0.5, 0.3229], ["H", 0.5, 0.8333, 0.3229], ["H", 0.5, 0.3333, 0.3229], ["H", 0.6667, 0.6667, 0.3229], ["H", 0.8333, 0.0, 0.3229], ["H", 0.6667, 0.1667, 0.3229], ["H", 0.8333, 0.5, 0.3229], ["H", 0.0, 0.8333, 0.3229], ["H", 0.0, 0.3333, 0.3229], ["Si", 0.0021, 0.5001, 0.0007], ["Si", 0.1659, 0.8322, 0.0011], ["Si", 0.0077, 0.0014, 0.0008], ["Si", 0.1661, 0.3305, 0.0003], ["Si", 0.3348, 0.6693, 0.0004], ["Si", 0.3353, 0.1686, 0.0002], ["Si", 0.5012, 0.4987, 0.9978], ["Si", 0.6689, 0.8319, 0.0009], ["Si", 0.4977, 0.0002, 0.0013], ["Si", 0.6811, 0.3399, 0.9977], ["Si", 0.8339, 0.6691, 0.9998], ["Si", 0.8307, 0.158, 0.9992], ["C", 0.1684, 0.6664, 0.0134], ["C", 0.3323, 0.0012, 0.0135], ["C", 0.1707, 0.1686, 0.0143], ["C", 0.3337, 0.5006, 0.0116], ["C", 0.5024, 0.8346, 0.0133], ["C", 0.5073, 0.3339, 0.0108], ["C", 0.6645, 0.6647, 0.0129], ["C", 0.8371, 0.9977, 0.0129], ["C", 0.6684, 0.1673, 0.0116], ["C", 0.8373, 0.5026, 0.0131], ["C", 0.0023, 0.8339, 0.0133], ["C", 0.9977, 0.329, 0.0121], ["Si", 0.1667, 0.6664, 0.0523], ["Si", 0.3327, 0.0005, 0.0523], ["Si", 0.1674, 0.1668, 0.0525], ["Si", 0.3336, 0.5004, 0.0515], ["Si", 0.5003, 0.8331, 0.0522], ["Si", 0.5021, 0.3337, 0.0511], ["Si", 0.6657, 0.6659, 0.0517], ["Si", 0.8343, 0.9995, 0.052], ["Si", 0.667, 0.1673, 0.0515], ["Si", 0.8334, 0.5002, 0.0518], ["Si", 0.0004, 0.8334, 0.0521], ["Si", 0.9991, 0.3319, 0.0516], ["C", 0.1667, 0.5, 0.0649], ["C", 0.3333, 0.8333, 0.0649], ["C", 0.1667, 1.0, 0.0649], ["C", 0.3333, 0.3333, 0.0649], ["C", 0.5, 0.6667, 0.0649], ["C", 0.5, 0.1667, 0.0649], ["C", 0.6667, 0.5, 0.0649], ["C", 0.8333, 0.8333, 0.0649], ["C", 0.6667, 1.0, 0.0649], ["C", 0.8333, 0.3333, 0.0649], ["C", 0.0, 0.6667, 0.0649], ["C", 0.0, 0.1667, 0.0649], ["Si", 0.1667, 0.5, 0.104], ["Si", 0.3333, 0.8333, 0.104], ["Si", 0.1667, 1.0, 0.104], ["Si", 0.3333, 0.3333, 0.104], ["Si", 0.5, 0.6667, 0.104], ["Si", 0.5, 0.1667, 0.104], ["Si", 0.6667, 0.5, 0.104], ["Si", 0.8333, 0.8333, 0.104], ["Si", 0.6667, 1.0, 0.104], ["Si", 0.8333, 0.3333, 0.104], ["Si", 0.0, 0.6667, 0.104], ["Si", 0.0, 0.1667, 0.104], ["C", 0.1667, 0.6667, 0.117], ["C", 0.3333, 0.0, 0.117], ["C", 0.1667, 0.1667, 0.117], ["C", 0.3333, 0.5, 0.117], ["C", 0.5, 0.8333, 0.117], ["C", 0.5, 0.3333, 0.117], ["C", 0.6667, 0.6667, 0.117], ["C", 0.8333, 0.0, 0.117], ["C", 0.6667, 0.1667, 0.117], ["C", 0.8333, 0.5, 0.117], ["C", 0.0, 0.8333, 0.117], ["C", 0.0, 0.3333, 0.117], ["Si", 0.1667, 0.6667, 0.156], ["Si", 0.3333, 0.0, 0.156], ["Si", 0.1667, 0.1667, 0.156], ["Si", 0.3333, 0.5, 0.156], ["Si", 0.5, 0.8333, 0.156], ["Si", 0.5, 0.3333, 0.156], ["Si", 0.6667, 0.6667, 0.156], ["Si", 0.8333, 0.0, 0.156], ["Si", 0.6667, 0.1667, 0.156], ["Si", 0.8333, 0.5, 0.156], ["Si", 0.0, 0.8333, 0.156], ["Si", 0.0, 0.3333, 0.156], ["C", 1.0, 0.5, 0.1689], ["C", 0.1667, 0.8333, 0.1689], ["C", 0.0, 0.0, 0.1689], ["C", 0.1667, 0.3333, 0.1689], ["C", 0.3333, 0.6667, 0.1689], ["C", 0.3333, 0.1667, 0.1689], ["C", 0.5, 0.5, 0.1689], ["C", 0.6667, 0.8333, 0.1689], ["C", 0.5, 1.0, 0.1689], ["C", 0.6667, 0.3333, 0.1689], ["C", 0.8333, 0.6667, 0.1689], ["C", 0.8333, 0.1667, 0.1689], ["Si", 1.0, 0.5, 0.208], ["Si", 0.1667, 0.8333, 0.208], ["Si", 0.0, 0.0, 0.208], ["Si", 0.1667, 0.3333, 0.208], ["Si", 0.3333, 0.6667, 0.208], ["Si", 0.3333, 0.1667, 0.208], ["Si", 0.5, 0.5, 0.208], ["Si", 0.6667, 0.8333, 0.208], ["Si", 0.5, 1.0, 0.208], ["Si", 0.6667, 0.3333, 0.208], ["Si", 0.8333, 0.6667, 0.208], ["Si", 0.8333, 0.1667, 0.208], ["C", 0.1667, 0.6667, 0.221], ["C", 0.3333, 0.0, 0.221], ["C", 0.1667, 0.1667, 0.221], ["C", 0.3333, 0.5, 0.221], ["C", 0.5, 0.8333, 0.221], ["C", 0.5, 0.3333, 0.221], ["C", 0.6667, 0.6667, 0.221], ["C", 0.8333, 0.0, 0.221], ["C", 0.6667, 0.1667, 0.221], ["C", 0.8333, 0.5, 0.221], ["C", 0.0, 0.8333, 0.221], ["C", 0.0, 0.3333, 0.221], ["H", 0.1667, 0.6667, 0.2431], ["H", 0.3333, 0.0, 0.2431], ["H", 0.1667, 0.1667, 0.2431], ["H", 0.3333, 0.5, 0.2431], ["H", 0.5, 0.8333, 0.2431], ["H", 0.5, 0.3333, 0.2431], ["H", 0.6667, 0.6667, 0.2431], ["H", 0.8333, 0.0, 0.2431], ["H", 0.6667, 0.1667, 0.2431], ["H", 0.8333, 0.5, 0.2431], ["H", 0.0, 0.8333, 0.2431], ["H", 0.0, 0.3333, 0.2431], ["O", 0.6472, 0.5875, 0.914], ["Ca", 0.2926, 0.6851, 0.743], ["O", 0.1959, 0.4791, 0.7088], ["Ca", 0.1979, 0.4631, 0.8087], ["O", 0.7722, 0.3778, 0.7283], ["O", 0.8798, 0.0477, 0.6423], ["O", 0.0684, 0.0574, 0.7773], ["O", 0.4596, 0.798, 0.6644], ["O", 0.1727, 0.5371, 0.6525], ["O", 0.6047, 0.9489, 0.9256], ["O", 0.1377, 0.3194, 0.6013], ["O", 0.3364, 0.8524, 0.9214], ["O", 0.7983, 0.705, 0.8677], ["O", 0.4997, 0.936, 0.8753], ["Ca", 0.6842, 0.0047, 0.669], ["O", 0.9537, 0.8045, 0.8208], ["O", 0.851, 0.2565, 0.8114], ["Ca", 0.1576, 0.0357, 0.6281], ["O", 0.514, 0.5164, 0.6012], ["Ca", 0.9847, 0.2136, 0.7126], ["O", 0.8995, 0.3267, 0.9226], ["O", 0.1354, 0.7863, 0.7404], ["O", 0.7427, 0.8646, 0.8295], ["O", 0.1731, 0.1823, 0.9203], ["O", 0.4284, 0.3398, 0.8261], ["Si", 0.7639, 0.5211, 0.7379], ["Ca", 0.2515, 0.034, 0.7473], ["O", 0.2734, 0.9719, 0.7939], ["O", 0.5099, 0.1794, 0.772], ["Si", 0.5091, 0.6963, 0.6798], ["O", 0.8285, 0.1442, 0.5977], ["O", 0.6687, 0.8393, 0.9662], ["Ca", 0.6755, 0.6592, 0.6341], ["Si", 0.7421, 0.9832, 0.9451], ["O", 0.4843, 0.684, 0.7134], ["O", 0.1577, 0.8457, 0.6016], ["Si", 0.2761, 0.0484, 0.6836], ["O", 0.6824, 0.4169, 0.877], ["O", 0.4549, 0.9176, 0.764], ["Ca", 0.9081, 0.3923, 0.7722], ["O", 0.8073, 0.1239, 0.9656], ["O", 0.6845, 0.3573, 0.5988], ["O", 0.3319, 0.6596, 0.6005], ["O", 0.0374, 0.0194, 0.967], ["Si", 0.1133, 0.5069, 0.6836], ["O", 0.8373, 0.2192, 0.8664], ["Si", 0.9443, 0.2831, 0.8396], ["Ca", 0.8932, 0.7717, 0.9285], ["Ca", 0.5354, 0.3317, 0.9322], ["O", 0.8729, 0.6683, 0.7174], ["O", 0.8293, 0.6513, 0.5978], ["Ca", 0.5208, 0.8323, 0.8374], ["O", 0.1122, 0.9074, 0.6957], ["O", 0.0776, 0.6376, 0.6929], ["O", 0.312, 0.9911, 0.6552], ["O", 0.1618, 0.3058, 0.9668], ["O", 0.9785, 0.9973, 0.5975], ["O", 0.7193, 0.3556, 0.9628], ["Ca", 0.9731, 0.1843, 0.9019], ["Si", 0.7985, 0.7491, 0.834], ["Si", 0.1342, 0.2175, 0.7625], ["O", 0.1819, 0.8306, 0.9668], ["Si", 0.4965, 0.5073, 0.8347], ["Ca", 0.7746, 0.393, 0.6804], ["O", 0.1861, 0.2048, 0.7316], ["Si", 0.8232, 0.5073, 0.6113], ["Si", 0.4447, 0.0207, 0.7884], ["O", 0.8333, 0.6799, 0.9675], ["O", 0.9634, 0.4928, 0.6008], ["O", 0.3372, 0.1758, 0.6007], ["O", 0.3922, 0.0862, 0.7086], ["O", 0.252, 0.1811, 0.6744], ["Ca", 0.0593, 0.7413, 0.7877], ["Ca", 0.2102, 0.1312, 0.8166], ["O", 0.9981, 0.2463, 0.7608], ["Si", 0.052, 0.7508, 0.7112], ["Ca", 0.5062, 0.655, 0.9363], ["Ca", 0.9144, 0.4624, 0.8829], ["O", 0.3394, 0.6977, 0.9655], ["O", 0.1341, 0.5776, 0.7792], ["Ca", 0.5916, 0.1045, 0.732], ["O", 0.4593, 0.538, 0.6657], ["O", 0.6979, 0.2074, 0.6544], ["Ca", 0.2994, 0.7919, 0.6317], ["O", 0.4201, 0.5954, 0.8236], ["O", 0.8204, 0.5545, 0.7696], ["Si", 0.6642, 0.5567, 0.882], ["O", 0.6884, 0.7805, 0.6755], ["O", 0.7522, 0.0334, 0.7154], ["O", 0.9, 0.5637, 0.9229], ["O", 0.9601, 0.3541, 0.6809], ["Ca", 0.9539, 0.3102, 0.6335], ["O", 0.6646, 0.5891, 0.8215], ["O", 0.0051, 0.4982, 0.9672], ["Si", 0.328, 0.8407, 0.9544], ["Ca", 0.3671, 0.3969, 0.7054], ["Si", 0.4926, 0.9787, 0.9066], ["Ca", 0.5142, 0.1668, 0.6278], ["Ca", 0.602, 0.1769, 0.8583], ["O", 0.8533, 0.9742, 0.9245], ["Ca", 0.3201, 0.4811, 0.6265], ["O", 0.5125, 0.5322, 0.8681], ["O", 0.0426, 0.2048, 0.8329], ["O", 0.6995, 0.8551, 0.6008], ["Si", 0.882, 0.4361, 0.9432], ["Si", 0.1711, 0.1695, 0.9526], ["O", 0.4916, 0.9913, 0.6012], ["Ca", 0.7255, 0.8051, 0.7202], ["O", 0.3203, 0.1744, 0.9656], ["O", 0.0527, 0.4537, 0.8463], ["O", 0.518, 0.1394, 0.9077], ["O", 0.4686, 0.9824, 0.9677], ["Ca", 0.8728, 0.0554, 0.7999], ["O", 0.4937, 0.4923, 0.9646], ["O", 0.8, 0.5259, 0.6431], ["O", 0.2731, 0.3297, 0.7808], ["Ca", 0.5379, 0.4004, 0.7814], ["O", 0.6023, 0.4981, 0.7352], ["O", 0.5251, 0.0262, 0.8171], ["Si", 0.8426, 0.0093, 0.6107]]}, "definitions": "The barrier for holes is the channel's valence edge less the insulator's, and that for electrons is the insulator's conduction edge less the channel's. By our own rule, the glass's valence edge passes over one filled level for every 20 anions, which in oxides usually puts it 0.2 to 0.7 eV under the highest, and with nitrogen can put it further. Its conduction edge passes over up to as many empty levels that are spread over fewer than ten atoms.", "run_times": ["r²SCAN and HSE06 on the channel's crystal (8 atoms): 8 s on 16 vCPUs (Intel Xeon).", "melt, quench and vibrations of the glass with PET-MAD, 6 runs (113 atoms): 1,828 to 2,548 s each on 4 vCPUs (AMD EPYC).", "r²SCAN relaxation of the glass in the DFT code, 6 runs (113 atoms): 233 to 663 s each on 16 vCPUs (AMD EPYC, Intel Xeon).", "levels of the glass in the DFT code, once with HSE06 and twice with dielectric-dependent PBE0, 6 runs (113 atoms): 206 to 513 s each on 16 vCPUs (AMD EPYC, Intel Xeon).", "melt and quench of the insulator on the channel with PET-MAD, 10 runs (288 atoms): 1,222 to 1,606 s each on 16 vCPUs (AMD EPYC).", "r²SCAN relaxation of the stack in the DFT code, 10 runs (384 atoms): 162 to 609 s each on 16 vCPUs (AMD EPYC, Intel Xeon)."]}